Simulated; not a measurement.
{"formula": "Ti3TcZn2", "space_group": "P4/mmm", "property": "relaxed structure and formation energy", "method": {"name": "r²SCAN", "program": "dft", "known_error": "On alloys and other crystals with few anions or none in our tests, it missed measured formation enthalpies by 0.05 eV per atom and volumes by 1.5% on average. Its competing phases and elements may have used any of our builds. Put on one zero, their energies agreed within 0.13 meV per atom in nine of ten, but about one magnetic run in fifty ended in another state."}, "notes": ["A learned potential took the relaxation's first steps, and DFT finished it. No distortion of lower symmetry was looked for, except any that an order of spins or orbitals brings, so the crystal may be unstable against one.", "The hull is built from a list of measured and predicted phases of these elements, in the same method. Most of those were relaxed by a learned potential and then loosely by DFT, which in a few left the potential's cell as it was.", "In our tests the cohesive energies of 22 transition metals missed by 0.4 eV per atom on average, and a compound carries its elements' errors in proportion.", "The density takes Tc's mass number as 98.", "The states at the Fermi level are averaged over about 0.1 eV.", "A label such as Ti1 counts that element's sites, in the structure's order.", "The formation energy is relative to ω-Ti (lower in r²SCAN than its usual form), hcp Tc and hcp Zn.", "Our list of phases has no other structure of this formula, so none was compared.", "Technetium has no stable isotope, so this crystal is radioactive."], "caution": "Some of these results are doubtful; see the notes after them.", "structure": {"cell": {"a": 3.149, "c": 9.2}, "sites": [["Ti", "1a", 0, 0, 0], ["Ti", "2g", 0, 0, 0.3425], ["Tc", "1d", 0.5, 0.5, 0.5], ["Zn", "2h", 0.5, 0.5, 0.1715]], "relaxed_in": "r²SCAN", "before_relaxation": {"source": "a calculated one from the Open Quantum Materials Database", "space_group": "P4/mmm", "cell": {"a": 3.157, "c": 9.218}, "sites": [["Ti", "1a", 0, 0, 0], ["Ti", "2g", 0, 0, 0.3426], ["Tc", "1d", 0.5, 0.5, 0.5], ["Zn", "2h", 0.5, 0.5, 0.17]]}}, "values": {"formation_energy_eV_per_atom": -0.387, "energy_above_hull_meV_per_atom": 5, "cohesive_energy_eV_per_atom": 4.26, "band_gap_eV": 0.0, "states_at_fermi_level_per_eV_per_atom": 0.55, "unenhanced_sommerfeld_coefficient_mJ_per_K2_per_mol_of_atoms": 1.31, "density_g_per_cm3": 6.78, "volume_Å3_per_atom": 15.2, "magnetic_order": "antiferromagnetic", "kind_of_order_is_decided_in_this_method": false, "net_moment_μB_per_formula_unit": 0.0, "dimensions_of_bonding": 3, "is_polar": false, "nearest_neighbours_Å": {"Ti–Tc": 2.66, "Ti–Zn": 2.73}, "neighbours": {"Ti1": "8 Zn at 2.73 Å and 6 Ti at 3.15 Å", "Ti2": "4 Tc at 2.66 Å, 4 Zn at 2.73 Å and 6 Ti (1 at 2.90 and 5 at 3.15 Å)", "Tc": "8 Ti at 2.66 Å, 2 Zn at 3.02 Å and 4 Tc at 3.15 Å", "Zn": "8 Ti at 2.73 Å, 1 Tc at 3.02 Å and 5 Zn (4 at 3.15 and 1 at 3.16 Å)"}, "lowest_mixture_of_other_formulas": [{"formula": "Ti2TcZn", "space_group": "P4/mmm", "share_of_atoms": 0.667, "formation_energy_eV_per_atom": -0.456, "structure_is_from": "OQMD"}, {"formula": "TiZn", "space_group": "P4/mmm", "share_of_atoms": 0.333, "formation_energy_eV_per_atom": -0.263, "structure_is_by_analogy": true}], "energy_above_that_mixture_meV_per_atom": 5}, "notes_on_the_results": {"notes": ["The relaxed crystal is itself among the listed phases, one from OQMD.", "The magnetic order is undecided, since the lowest states are too close to rank with confidence. DFT often gives a metal weak moments that the real one lacks, so this one's may not be real.", "In its magnetic order, a distortion strains the crystal by up to 0.3%, which is averaged out in the structure that is given."]}, "run_times": {"relaxation_and_ground_state": ["The learned potential PET-MAD, first guess at the structure, which DFT may not use (6 atoms): 21 s on 4 vCPUs (AMD EPYC).", "r²SCAN single point, 16 runs: from 4 s (6 atoms, 384 k-points, light settings) to 2.5 min (24 atoms, 256 k-points, spin-polarised) on 4 vCPUs, summing to 8.5 min.", "r²SCAN single point (24 atoms, 96 k-points, spin-polarised, light settings): 39 s on 16 vCPUs (Intel Xeon).", "r²SCAN relaxation (6 atoms, 392 k-points, spin-polarised, 6 steps): 52 s on 16 vCPUs (Intel Xeon).", "r²SCAN relaxation, 3 runs (spin-polarised, 5 steps): from 4 s (12 atoms, 192 k-points) to 5 s (24 atoms, 108 k-points) on one H100 GPU, summing to 13 s.", "r²SCAN single point (12 atoms, 196 k-points, spin-polarised, light settings): 6.7 min on 4 vCPUs (Intel Xeon Platinum 8488C).", "r²SCAN single point with band energies (12 atoms, 512 k-points, bands at 240 k-points, spin-polarised): 85 s on 4 vCPUs (AMD EPYC 9R45).", "Together these used 92 vCPU-minutes and 13 s of an H100."]}}